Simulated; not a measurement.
{"formula": "BiCdSe2Cl", "space_group": "C2/m", "property": "orbital make-up of the electronic states", "method": {"name": "r²SCAN+rVV10, with Löwdin's projections of the states", "program": "our DFT code", "known_error": "In our tests on 61 crystals, our DFT code and VASP agreed within 0.05 eV on a centre and 1 point on a share nine times in ten, but another choice of orbitals often changes a share by 10 to 60% of itself, and typically moves a centre by 0.1 eV, or by 0.3 for an early metal's d and 0.7 for a metal's p."}, "notes": ["Our DFT code projects the states on free atoms' orbitals, made orthogonal by Löwdin's method, and our own script averages over energy, so counts and shares are approximate.", "A shell's centre is the mean energy of the middle 80% of its filled states, over all its element's atoms, and its marks are the means around their 10% and 90% points. Its count includes its share of the bonds, so a formally empty shell has one too.", "In our tests against measurement (in arXiv:1505.05245 and arXiv:2007.11150), r²SCAN put the d states of Zn and Cd 1.6 to 3.2 eV too high.", "Energies are from the valence-band top, and states are counted down to −17 eV. A shell may have gaps between its marks, so its centre is a mean and needn't be a level. Weight in a distant band can pull a mark far out, and the centre too.", "The shares of the highest filled and the lowest empty state are means over any states that are degenerate with them. Those within 0.3 eV can differ, since a flatter band nearby can outweigh that state.", "The rest of the states lies in shells that aren't named, such as most elements' outer s, or in no orbital, as between the atoms. Most metals' empty p shells aren't projected on, so their neighbours' counts and shares take in part of that weight.", "These states are calculated without spin–orbit coupling, which would split Bi 6p and Se 4p.", "The remaining notes are on the crystal's structure and ground state.", "Without spin–orbit coupling, the gap in r²SCAN+rVV10 of a compound of Pb, Bi or Po can be far wider than the real one, as it is in PbTe and Bi₂Te₃.", "With spin–orbit coupling a gap in r²SCAN+rVV10 is usually too narrow, so it needn't be nearer the real one than the gap without."], "caution": "The crystal's structure or ground state is in some doubt; see the notes after the results.", "structure": {"cell": {"a": 13.214, "b": 4.077, "c": 9.764, "beta": 92.37}, "sites": [["Bi", "4i", 0.2712, 0, 0.2953], ["Cd", "2a", 0, 0, 0], ["Cd", "2c", 0, 0, 0.5], ["Se", "4i", 0.087, 0, 0.7553], ["Se", "4i", 0.3587, 0, 0.555], ["Cl", "4i", 0.3723, 0, 0.9221]], "relaxed_in": "r²SCAN+rVV10", "starting_structure": "a calculated one from the Alexandria database"}, "values": {"filled_shells": {"Bi 6s": {"electrons_per_atom": 1.9, "centre_eV": -10.14, "lower_mark_eV": -13.5, "upper_mark_eV": -4.4}, "Bi 6p": {"electrons_per_atom": 2.3, "centre_eV": null, "lower_mark_eV": null, "upper_mark_eV": -1.4}, "Cd 4d": {"electrons_per_atom": 10.0, "centre_eV": -7.9, "lower_mark_eV": -8.1, "upper_mark_eV": -7.7}, "Se 4p": {"electrons_per_atom": 4.7, "centre_eV": -2.12, "lower_mark_eV": -5.0, "upper_mark_eV": -0.4}, "Cl 3p": {"electrons_per_atom": 5.7, "centre_eV": -2.53, "lower_mark_eV": -4.1, "upper_mark_eV": -1.4}}, "shares_within_0.3_eV_of_the_valence_band_top_percent": {"Se 4p": 87, "Cl 3p": 4, "Bi 6s": 3, "Cd 4d": 3, "Bi 6p": 1, "the rest": 2}, "shares_within_0.3_eV_of_the_conduction_band_bottom_percent": {"Bi 6p": 56, "Se 4p": 11, "Cl 3p": 4, "Bi 6s": 1, "the rest": 27}, "shares_of_the_highest_filled_state_percent": {"Se 4p": 82, "Cl 3p": 7, "Cd 4d": 4, "Bi 6s": 3, "Bi 6p": 1, "the rest": 3}, "shares_of_the_lowest_empty_state_percent": {"Bi 6p": 59, "Se 4p": 6, "Cl 3p": 4, "Bi 6s": 1, "the rest": 29}}, "ground_state": {"method": "r²SCAN+rVV10", "program": "our DFT code", "energy_above_hull_meV_per_atom": 15, "magnetic_order": "none"}, "notes_on_the_results": {"notes": ["Part of Bi 6p lies far down, among the s bands, which pull its lower mark down to −10.9 eV, and can pull its centre too, which comes out at −3.60 eV, so neither is given as a value.", "The remaining notes are on the crystal's structure and ground state.", "The crystal lies 15 meV per atom above another structure of this formula, one from our own calculations in space group Pnma."]}, "run_times": {"this_property": ["Our DFT code, r²SCAN+rVV10 single point with density of states (10 atoms, 147 k-points, 1,176-point k-mesh for the density of states): 41 s on 16 vCPUs (Intel Xeon)."]}}